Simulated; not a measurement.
{"formula": "GaAsO4", "space_group": "P3_121", "property": "relaxed structure and ground state", "method": {"name": "LAK", "program": "VASP 6.6.1", "in_general": "The crystal is relaxed with density functional theory in VASP, a plane-wave PAW code, using LAK, a meta-GGA functional, with spin. DFT starts from a learned potential's guess (PET-MAD or PET-OMat) where that lies near the starting structure, and from the starting structure too where the guess goes far. A few collinear magnetic orders are tried wherever a moment survives, and the relaxation keeps the starting symmetry unless such an order lowers it. All this is at 0 K, for perfectly ordered crystals, without zero-point energy, spin–orbit coupling, a Hubbard U or long-range dispersion forces. VASP gives the energies, forces and stresses, and our own optimiser moves the atoms and the cell, with the stress corrected for the finite cutoff."}, "structure": {"cell": {"a": 5.009, "c": 11.473}, "sites": [["Ga", "3a", 0.449, 0, "1/3"], ["As", "3b", 0.4468, 0, "5/6"], ["O", "6c", 0.0768, 0.6791, 0.2839], ["O", "6c", 0.0986, 0.703, 0.7958]], "relaxed_in": "LAK", "starting_structure": "a measured one from the Crystallography Open Database", "before_relaxation": {"space_group": "P3_121", "cell": {"a": 4.993, "c": 11.366}, "sites": [["Ga", "3a", 0.4504, 0, "1/3"], ["As", "3b", 0.4499, 0, "5/6"], ["O", "6c", 0.091, 0.6915, 0.2859], ["O", "6c", 0.0955, 0.6965, 0.7912]]}}, "values": {"volume_Å3_per_atom": 13.85, "density_g_per_cm3": 4.17, "formation_energy_eV_per_atom": -1.713, "band_gap_eV": 4.07, "least_direct_gap_eV": 4.13, "magnetic_order": "none"}, "measured": ["Measured at 293 K: a = 4.993 Å and c = 11.366 Å (Revue de Chimie Minerale 20, 338, 1983; COD 1518033). The relaxed volume is 1.6% larger. In the measured cell, the relaxed fractional coordinates put every atom within 0.08 Å of its measured place."], "notes_on_the_results": {"notes": ["Relaxed GaAsO₄: space group P3_121, 18 atoms in the primitive cell, 13.85 Å³ per atom, 4.17 g/cm³", "Neighbours: Ga has 4 O (2 at 1.84 and 2 at 1.85 Å) [GaO₄ tetrahedron, angles 104 to 113°]. As has 4 O at 1.69 Å [AsO₄ tetrahedron, angles 107 to 113°]. O1 has 1 As at 1.69 Å and 1 Ga at 1.84 Å (As–O–Ga 129°). O2 has 1 As at 1.69 Å and 1 Ga at 1.85 Å (As–O–Ga 128°).", "Formation energy: −1.713 eV per atom, from α-Ga (space group Cmce), grey As (space group R-3m) and O₂ molecules.", "Magnetism: no moments survive from a start with parallel spins.", "Band gap (LAK): 4.07 eV, indirect, from M to Γ. The least direct gap is 4.13 eV, at Γ."]}, "run_times": {"this_calculation": ["VASP, LAK single point, 2 runs (18 atoms): 5.9 min (108 k-points) and 7.8 min (36 k-points, spin-polarised, light settings) on 4 vCPUs (Intel Xeon).", "The learned potential PET-OMat, finite-difference Hessian to precondition DFT's relaxation (18 atoms): 10 s on 4 vCPUs (AMD EPYC).", "VASP, LAK relaxation (18 atoms, 36 k-points, 6 steps): 7.5 min on 16 vCPUs (AMD EPYC).", "VASP, LAK single point with band energies, 2 runs (18 atoms, 50 k-points): 2.6 min (bands at 27 k-points) and 7.0 min (bands at 78 k-points) on 16 vCPUs.", "Together these used 5.5 vCPU-hours."]}}